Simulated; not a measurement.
{"material": "amorphous SiO₂/largely crystalline HfO₂ with an oxide layer of 50% Be and 50% P", "family": "dipole layers between amorphous silica and largely crystalline hafnia", "design": {"dopant": "Be", "codopant": "P", "share": 50}, "added_cations_1e14_per_cm2": {"Be": 3.63, "P": 3.63}, "method": "Learned potentials made this structure. NEP89 quenched the two films, and PET-MAD relaxed them, and then, with every mass set to 25 u, melted the middle of the stack at 5000 K, held it at 3200 K for 4.5 ps, cooled it to 1400 K in 9 ps and then to 100 K, and relaxed it. r²SCAN at 500 eV (PAW, Γ point, dipole correction) then relaxed it for up to 12 steps, towards 0.12 eV/Å. Atoms tagged 0 stayed where the potentials put them, and those tagged 2 moved as one body. The undoped stacks' and crystalline oxides' values were calculated beforehand in the DFT code, with the same PAW files. A threshold shift is the vacuum step of a blank, which is the same stack with a layer of HfO₂, less this stack's. In trials with P alone, no chain of bonds joined the silica to the hafnia in 3 of 16 cells. The shift of such a cell is that of two separate faces with the oxide between them, and not of a bonded gate stack.", "check_against_measurements": "This method missed its check: for six elements, differences between mean shifts were 0.32 V off, where 0.25 was allowed and predicting no change gives 0.44. That supports a large change's direction, and not its size. The other quantities are unchecked. No measured shift was compared for Be. No measured shift was compared for P.", "limits": "There is no silicon channel, gate metal or fixed charge, and the layer was put at the interface by hand. The potentials have no explicit long-range electrostatics. PET-MAD's energies favour large dipoles more than r²SCAN's do, so it probably exaggerates differences between layers. The slab's free faces can set its gap. The melt's height is fixed by an assumed volume for each oxide, which the added thickness mostly repeats.", "note": "This is one small glass. Its step scatters from glass to glass by 0.6 to 1.2 V, depending on the layer, so only the mean of many is a prediction. A state's shares are as the DFT code divides it among the atoms, and another division would give other shares.", "zero_of_the_shifts": "The blank only adds HfO₂ to HfO₂, which should shift nothing, yet its vacuum step lies 0.26 ± 0.05 V from that of the stack with no layer, for an unknown cause. So the zero of these shifts is unsure by about that much, and those from the blank were mostly more negative than the measured ones. This layer's mean shift is negative from the blank and positive from the stack with no layer, so the calculation doesn't show which way it moves a threshold.", "threshold_shift_of_all_cells_V": {"mean": -0.254, "standard_error": 0.106, "cells": 126, "mean_from_the_stack_with_no_layer": 0.026}, "r2SCAN": {"vacuum_step_hafnia_less_silica_eV": -1.165, "slab_gap_eV": 4.116, "highest_filled_state_shares": {"O": 0.95, "Si": 0.0, "Hf": 0.05, "Be": 0.0, "P": 0.0}, "lowest_empty_state_shares": {"O": 0.4, "Si": 0.0, "Hf": 0.6, "Be": 0.0, "P": 0.0}, "threshold_shift_V": -0.258, "largest_force_left_eV_per_angstrom": 0.08, "dopants": {"Be": {"effective_coordination_number": 3.09, "oxygen_bond_angstrom": 1.568, "share_of_its_oxygens_on_Si": 0.6, "share_of_its_oxygens_on_Hf": 0.1}, "P": {"effective_coordination_number": 3.96, "oxygen_bond_angstrom": 1.53, "share_of_its_oxygens_on_Si": 0.25, "share_of_its_oxygens_on_Hf": 0.56}}, "Si_O_Si_bridges": 42, "oxygens_on_one_Si": 12, "O_O_bonds": 0}, "structure_from_the_learned_potentials": {"cell_angstrom": [10.5, 10.5, 29.0], "elements": "O O Si O O O O O O Si Si O Si Si Si O O O Si O O O Si O O O Si Si O O Si O O O Si O Si O O Si O O O O O Si O Si O Si Si O O Si Si Si O O O O O Si O O O O Si Si O O O O Hf Hf O Hf O O Hf O Hf O O Hf Hf O Hf O Hf O O O O O O Hf O O O O O Hf O Hf O O Hf Hf O O Hf O O O O O O O O O Hf O O O O Hf O O Hf Hf Hf O O Hf O Hf Hf O O O O O Hf O O Be O P O O O O Be O O Be O P O P O Be O P O O", "tags": "1000010001111101010001000001111010010001110111011001110010010001001010101112121211112221212222111111221111212121222121221211221211112222222211221111111111111111111111", "positions_angstrom": [[5.215, 4.411, 10.244], [2.27, 1.735, 8.47], [4.449, 5.534, 6.272], [8.019, 7.15, 5.28], [8.524, 3.012, 6.504], [10.117, 5.177, 10.518], [5.318, 6.712, 5.532], [0.569, 9.319, 8.72], [6.514, 10.289, 7.77], [2.86, 0.761, 9.644], [1.442, 8.06, 12.166], [6.012, 8.732, 9.969], [9.584, 1.643, 12.42], [0.239, 8.272, 14.789], [6.81, 8.898, 8.588], [8.453, 2.651, 13.142], [5.598, 1.404, 5.907], [8.346, 9.016, 9.192], [6.651, 0.181, 6.172], [6.735, 7.722, 7.478], [9.37, 0.597, 7.924], [10.433, 7.368, 16.089], [8.494, 4.187, 7.617], [1.124, 5.967, 8.396], [9.398, 8.479, 6.971], [2.342, 7.92, 7.249], [1.857, 1.486, 6.882], [9.455, 3.697, 10.273], [4.33, 1.212, 10.209], [2.692, 5.004, 15.304], [7.214, 3.115, 12.176], [7.057, 4.287, 8.317], [3.903, 5.426, 12.275], [2.818, 5.676, 6.178], [5.484, 4.293, 8.662], [1.635, 4.311, 13.163], [4.62, 2.615, 6.405], [8.17, 0.663, 5.735], [8.886, 5.684, 7.201], [6.46, 8.164, 11.415], [0.403, 9.282, 11.952], [6.075, 6.62, 11.368], [1.88, 10.378, 6.65], [1.141, 7.452, 13.642], [10.143, 2.512, 11.11], [1.076, 5.709, 10.026], [4.791, 5.529, 7.868], [2.783, 4.265, 12.0], [3.583, 2.874, 12.122], [1.972, 9.331, 7.884], [1.638, 6.504, 6.929], [7.905, 3.634, 10.788], [0.444, 1.191, 13.165], [5.39, 5.22, 11.652], [9.27, 1.555, 6.6], [6.573, 7.714, 5.858], [1.415, 7.039, 10.918], [0.367, 1.914, 6.323], [4.869, 4.063, 5.673], [6.119, 1.919, 11.985], [4.868, 2.918, 8.007], [9.285, 6.987, 6.318], [3.149, 9.836, 8.876], [6.318, 4.371, 12.673], [9.59, 3.572, 8.645], [6.321, 9.27, 5.385], [4.549, 1.65, 11.733], [9.541, 9.507, 8.227], [1.92, 0.67, 10.905], [3.066, 2.214, 6.085], [2.13, 4.562, 10.542], [0.346, 6.641, 5.927], [4.946, 4.796, 19.673], [8.284, 9.697, 19.652], [10.101, 0.075, 20.03], [3.147, 0.799, 22.183], [6.644, 8.688, 19.934], [8.397, 9.89, 21.704], [6.524, 7.469, 18.403], [6.646, 7.486, 23.717], [10.11, 6.77, 17.961], [8.801, 0.312, 12.017], [6.578, 3.32, 19.591], [3.218, 1.643, 18.255], [10.147, 6.046, 22.194], [3.143, 4.672, 23.668], [8.4, 3.382, 23.29], [7.931, 8.298, 12.077], [4.898, 8.633, 23.288], [9.912, 5.903, 19.989], [1.398, 7.162, 21.902], [4.896, 1.917, 21.897], [4.897, 7.165, 21.899], [3.145, 9.923, 23.651], [7.181, 0.911, 19.47], [8.679, 4.344, 19.648], [9.876, 1.791, 15.984], [9.345, 8.643, 13.983], [3.251, 8.982, 18.442], [10.239, 3.232, 19.819], [10.145, 7.485, 23.717], [3.147, 6.046, 22.194], [2.927, 0.713, 19.997], [1.152, 0.98, 15.898], [4.808, 6.272, 18.312], [8.64, 8.152, 18.397], [6.646, 6.049, 22.191], [4.022, 9.227, 16.534], [10.151, 2.232, 23.711], [1.731, 2.867, 17.849], [8.397, 8.636, 23.289], [3.56, 3.376, 19.422], [8.402, 4.641, 21.711], [1.401, 1.916, 21.892], [1.392, 9.888, 21.704], [6.784, 5.829, 19.957], [6.649, 9.928, 23.66], [5.288, 5.727, 15.351], [4.902, 9.889, 21.705], [10.152, 4.674, 23.668], [1.432, 9.871, 19.492], [3.147, 2.229, 23.717], [7.278, 6.77, 14.268], [5.799, 8.873, 17.174], [4.892, 4.638, 21.712], [4.896, 3.382, 23.292], [7.808, 2.553, 17.649], [6.647, 4.675, 23.662], [2.814, 7.017, 18.385], [9.081, 3.56, 16.163], [1.515, 4.111, 19.408], [3.096, 5.823, 20.085], [8.396, 7.165, 21.9], [10.149, 0.797, 22.184], [6.647, 2.235, 23.713], [1.397, 8.632, 23.288], [6.647, 0.8, 22.185], [3.149, 7.482, 23.72], [10.146, 9.926, 23.659], [8.398, 1.916, 21.897], [3.281, 7.287, 16.406], [0.973, 7.971, 18.928], [1.4, 3.381, 23.29], [1.397, 4.637, 21.709], [1.283, 0.38, 17.835], [3.789, 6.032, 15.608], [1.034, 9.625, 15.195], [4.117, 9.412, 13.002], [7.504, 4.481, 15.285], [4.048, 9.102, 14.456], [9.214, 4.868, 17.708], [7.258, 6.444, 16.758], [1.017, 0.279, 12.012], [2.035, 2.622, 14.997], [0.219, 4.36, 15.214], [8.14, 7.783, 13.576], [5.469, 8.932, 12.47], [6.7, 2.107, 18.599], [5.357, 1.816, 17.977], [6.804, 5.865, 15.411], [4.073, 0.435, 12.777], [9.258, 9.399, 12.38], [1.382, 5.594, 18.045], [1.656, 4.069, 14.732], [2.989, 8.716, 12.205], [3.365, 0.633, 16.458]]}, "structure_after_r2SCAN": {"cell_angstrom": [10.5, 10.5, 29.0], "elements": "O O Si O O O O O O Si Si O Si Si Si O O O Si O O O Si O O O Si Si O O Si O O O Si O Si O O Si O O O O O Si O Si O Si Si O O Si Si Si O O O O O Si O O O O Si Si O O O O Hf Hf O Hf O O Hf O Hf O O Hf Hf O Hf O Hf O O O O O O Hf O O O O O Hf O Hf O O Hf Hf O O Hf O O O O O O O O O Hf O O O O Hf O O Hf Hf Hf O O Hf O Hf Hf O O O O O Hf O O Be O P O O O O Be O O Be O P O P O Be O P O O", "tags": "1000010001111101010001000001111010010001110111011001110010010001001010101112121211112221212222111111221111212121222121221211221211112222222211221111111111111111111111", "positions_angstrom": [[5.214, 4.394, 10.238], [2.27, 1.735, 8.47], [4.449, 5.534, 6.272], [8.019, 7.15, 5.28], [8.524, 3.012, 6.504], [10.123, 5.197, 10.508], [5.318, 6.712, 5.532], [0.569, 9.319, 8.72], [6.514, 10.289, 7.77], [2.872, 0.768, 9.636], [1.422, 8.102, 12.055], [5.96, 8.747, 9.925], [9.575, 1.692, 12.432], [0.204, 8.302, 14.642], [6.81, 8.898, 8.588], [8.442, 2.699, 13.165], [5.598, 1.404, 5.907], [8.344, 9.016, 9.191], [6.651, 0.181, 6.172], [6.735, 7.722, 7.478], [9.37, 0.597, 7.924], [10.304, 7.403, 15.902], [8.494, 4.187, 7.617], [1.124, 5.967, 8.396], [9.398, 8.479, 6.971], [2.342, 7.92, 7.249], [1.857, 1.486, 6.882], [9.464, 3.718, 10.275], [4.336, 1.234, 10.194], [2.587, 5.127, 15.178], [7.204, 3.148, 12.171], [7.057, 4.287, 8.317], [3.898, 5.464, 12.22], [2.818, 5.676, 6.178], [5.484, 4.293, 8.662], [1.579, 4.412, 13.025], [4.62, 2.615, 6.405], [8.17, 0.663, 5.735], [8.886, 5.684, 7.201], [6.427, 8.177, 11.359], [0.375, 9.318, 11.835], [6.091, 6.625, 11.293], [1.88, 10.378, 6.65], [1.099, 7.469, 13.507], [10.17, 2.568, 11.151], [1.081, 5.712, 10.002], [4.791, 5.529, 7.868], [2.784, 4.301, 11.937], [3.572, 2.908, 12.105], [1.972, 9.331, 7.884], [1.638, 6.504, 6.929], [7.918, 3.64, 10.788], [0.433, 1.178, 13.173], [5.387, 5.244, 11.619], [9.27, 1.555, 6.6], [6.573, 7.714, 5.858], [1.427, 7.068, 10.829], [0.367, 1.914, 6.323], [4.869, 4.063, 5.673], [6.114, 1.953, 11.984], [4.868, 2.918, 8.007], [9.285, 6.987, 6.318], [3.149, 9.836, 8.876], [6.312, 4.409, 12.644], [9.59, 3.572, 8.645], [6.321, 9.27, 5.385], [4.545, 1.688, 11.715], [9.541, 9.507, 8.227], [1.923, 0.718, 10.893], [3.066, 2.214, 6.085], [2.153, 4.57, 10.467], [0.346, 6.641, 5.927], [4.766, 4.931, 19.43], [8.09, 9.876, 19.4], [9.901, 0.249, 19.785], [2.949, 0.957, 21.941], [6.463, 8.87, 19.731], [8.199, 10.049, 21.462], [6.327, 7.627, 18.224], [6.448, 7.644, 23.475], [9.888, 6.884, 17.77], [8.8, 0.382, 11.97], [6.435, 3.512, 19.139], [2.996, 1.802, 18.014], [9.948, 6.204, 21.952], [2.945, 4.83, 23.426], [8.202, 3.54, 23.048], [7.905, 8.367, 11.971], [4.7, 8.792, 23.046], [9.693, 6.055, 19.761], [1.2, 7.321, 21.66], [4.697, 2.075, 21.655], [4.699, 7.323, 21.657], [2.947, 10.081, 23.409], [6.996, 1.097, 19.177], [8.497, 4.472, 19.436], [9.779, 1.877, 15.738], [9.319, 8.724, 13.847], [3.048, 9.113, 18.273], [10.046, 3.374, 19.64], [9.947, 7.643, 23.475], [2.949, 6.204, 21.952], [2.709, 0.875, 19.75], [1.035, 1.051, 15.579], [4.618, 6.416, 18.094], [8.444, 8.303, 18.192], [6.448, 6.207, 21.949], [3.824, 9.356, 16.384], [9.953, 2.39, 23.469], [1.51, 3.035, 17.66], [8.199, 8.794, 23.047], [3.385, 3.512, 19.194], [8.204, 4.799, 21.469], [1.203, 2.074, 21.65], [1.194, 10.046, 21.462], [6.582, 5.979, 19.75], [6.451, 10.086, 23.418], [5.166, 5.895, 15.175], [4.704, 10.047, 21.463], [9.954, 4.833, 23.426], [1.222, 10.028, 19.241], [2.949, 2.387, 23.475], [7.174, 6.918, 14.128], [5.609, 9.026, 16.994], [4.694, 4.797, 21.47], [4.698, 3.54, 23.05], [7.557, 2.529, 17.186], [6.449, 4.833, 23.42], [2.595, 7.154, 18.186], [8.943, 3.626, 15.93], [1.333, 4.251, 19.212], [2.911, 5.955, 19.857], [8.197, 7.323, 21.658], [9.951, 0.955, 21.942], [6.449, 2.393, 23.471], [1.199, 8.79, 23.046], [6.449, 0.958, 21.943], [2.951, 7.641, 23.478], [9.948, 10.084, 23.417], [8.2, 2.074, 21.655], [3.091, 7.414, 16.236], [0.75, 8.124, 18.679], [1.202, 3.539, 23.048], [1.199, 4.795, 21.467], [1.116, 0.521, 17.574], [3.666, 6.18, 15.464], [1.041, 9.619, 15.042], [4.078, 9.433, 12.907], [7.373, 4.633, 15.12], [3.962, 9.083, 14.34], [9.04, 4.915, 17.489], [7.134, 6.592, 16.609], [0.993, 0.295, 11.955], [1.946, 2.755, 14.858], [0.105, 4.476, 15.022], [8.096, 7.886, 13.474], [5.43, 8.937, 12.402], [6.5, 2.224, 18.228], [5.123, 1.928, 17.701], [6.684, 6.012, 15.262], [4.07, 0.46, 12.735], [9.231, 9.45, 12.291], [1.173, 5.731, 17.862], [1.555, 4.195, 14.6], [2.958, 8.778, 12.068], [3.182, 0.757, 16.215]]}, "run_times": ["melt and quench of 2 cells with the learned potential PET-MAD, 64 runs (166 atoms): 2,256 to 5,092 s each on 4 vCPUs (AMD EPYC, Intel Xeon).", "r²SCAN relaxation, 126 runs (166 atoms): 120 to 810 s each on 16 vCPUs (AMD EPYC, Intel Xeon).", "HSE06 single point, 4 runs (166 atoms): 592 to 668 s each on 16 vCPUs (AMD EPYC, Intel Xeon)."]}